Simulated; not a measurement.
{"formula": "Al5P3S3", "space_group": "Pmm2", "property": "large polarons", "method": {"name": "r²SCAN, by Fröhlich's model and Feynman's solution of it, from the band masses, the Born charges and the vibrations at Γ", "program": "dft", "known_error": "In our tests on six simple semiconductors and halides, the electrons' coupling lay within 20% of the value that follows from measurements in five (listed by Devreese, arXiv:cond-mat/0004497) and was half of it in CuCl (whose measured phonon we took from memory), and holes, edges of d or f bands and compounds of Pb, Bi or Po weren't tested."}, "notes": ["Masses are in electron masses, at the polar phonons' energy from each band edge, and α is the Fröhlich coupling. The model leaves out short-range forces, which can trap a carrier whatever its α.", "Here k is in the reciprocal vectors of the cell that is given.", "The remaining notes are on the crystal's structure and ground state.", "The gap in r²SCAN is typically 20 to 30% too narrow, by our tests."], "caution": "Some of these results are doubtful; see the notes after them.", "values": {"electron_frohlich_coupling": null, "electron_polaron_binding_meV": null, "electron_polaron_mass_m_e": null, "hole_frohlich_coupling": 1.42, "hole_polaron_binding_meV": 78, "hole_polaron_mass_m_e": 2.4, "mean_longitudinal_polar_phonon_meV": 51}, "structure": {"cell": {"a": 3.793, "b": 11.369, "c": 5.44}, "sites": [["Al", "1a", 0, 0, 0], ["Al", "2g", 0, 0.3432, 0.0155], ["Al", "2h", 0.5, 0.171, 0.5041], ["P", "1c", 0.5, 0, 0.2571], ["P", "2g", 0, 0.1739, 0.7588], ["S", "1b", 0, 0.5, 0.7837], ["S", "2h", 0.5, 0.336, 0.2645]], "relaxed_in": "r²SCAN", "starting_structure": "a calculated one from the Alexandria database"}, "ground_state": {"method": "r²SCAN", "program": "dft", "energy_above_hull_meV_per_atom": 11, "magnetic_order": "none"}, "notes_on_the_results": {"notes": ["ε∞ is 5.76 and ε₀ is 8.34, and 1/ε∞ − 1/ε₀, as a mean over directions, is 0.0534. The longitudinal polar modes that screen most lie between 20 and 68 meV. One mean stands for them only roughly.", "Electrons, at the zone-boundary point k = (0.5, 0.5, 0): the conductivity mass is 0.43, and α uses ⟨√m⟩² = 0.42. Summed over the polar modes, α is 0.58, and with a mean phonon of 51 meV the length √(ħ/2mω) is 13.4 Å. The polaron is bound by 29.9 meV, and its mass is 0.48. None of these numbers for the electrons counts as a value, since in r²SCAN another valley at Γ, or a flat stretch of the band, lies within 0.05 eV of their edge, and the model leaves that out.", "Holes, at Γ: the conductivity mass is 1.5, and α uses ⟨√m⟩² = 2.9. Summed over the polar modes, α is 1.42, and with a mean phonon of 54 meV the length √(ħ/2mω) is 5.0 Å. That is only a few atomic spacings, so the model's values are rough. The polaron is bound by 77.7 meV, and its mass is 2.4. With the band's anisotropy, the coupling adds to the polaron's mass, to first order, as α = 2.57 would in a round band. By direction and band, the masses run from about 0.51 to 24 or more, so one mass stands for them only roughly.", "Each band within 0.12 eV of an edge is calculated out to 0.4 Å⁻¹ from it, and interpolated smoothly between the calculated directions. The conductivity mass is from the carriers' mean squared speed in those bands, by Boltzmann's weights. Their kT is set to two fifths of the phonons' energy, so that a parabolic band's current would be carried at that energy.", "For the coupling and the range of masses, a band is taken as a parabola in each direction, which understates α and the polaron's mass where it flattens further out. Where it doesn't reach the phonons' energy, the parabola is fitted where it comes nearest to that, and is rough. In the coupling, a split-off band counts by its Boltzmann factor at 300 K, or is left out if it's over 0.04 eV away and flat in some direction. A polaron's mass is the conductivity mass times the factor that Feynman's whole solution gives for the ellipsoid that best fits its band."]}, "run_times": {"this_property": ["r²SCAN DFPT Γ-point phonons, permittivity and Born charges with their ground state (11 atoms, 64 k-points, further k-points of its own for the field's response): 35 s on 16 vCPUs (AMD EPYC).", "r²SCAN single point with band energies, 7 runs (11 atoms, 40 k-points): from 8 s (bands at 4 k-points) to 16 s (bands at 56 k-points) on 4 vCPUs (AMD EPYC), summing to 74 s.", "r²SCAN single point with band energies, 5 runs (11 atoms, 40 k-points): from 9 s to 32 s (both of those: bands at 10 k-points) on 4 vCPUs (Intel Xeon), summing to 82 s.", "Together these used 20 vCPU-minutes."]}}